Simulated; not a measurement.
{"formula": "BaB2O3(OH)2", "space_group": "P2/c", "property": "band gap", "method": {"name": "HSE06, without phonons or spin–orbit coupling, but for the values that name the coupling", "program": "dft"}, "structure": {"cell": {"a": 6.975, "b": 7.158, "c": 11.878, "beta": 91.01}, "sites": [["Ba", "2e", 0, 0.1262, 0.25], ["Ba", "4g", 0.318, 0.2753, 0.553], ["H", "4g", 0.1179, 0.3822, 0.0915], ["H", "4g", 0.3615, 0.0548, 0.8802], ["H", "4g", 0.3544, 0.1143, 0.1058], ["B", "2e", 0, 0.6388, 0.25], ["B", "2f", 0.5, 0.1891, 0.25], ["B", "4g", 0.1758, 0.2627, 0.9338], ["B", "4g", 0.3367, 0.4982, 0.3019], ["O", "2f", 0.5, 0.5928, 0.25], ["O", "4g", 0.0352, 0.2337, 0.8456], ["O", "4g", 0.0737, 0.2807, 0.0431], ["O", "4g", 0.1661, 0.4822, 0.7273], ["O", "4g", 0.2922, 0.084, 0.948], ["O", "4g", 0.3013, 0.42, 0.9151], ["O", "4g", 0.3829, 0.0564, 0.178], ["O", "4g", 0.3784, 0.2985, 0.3222]], "relaxed_in": "r²SCAN", "starting_structure": "a measured one from the Crystallography Open Database"}, "values": {"band_gap_eV": 6.71, "gap_type": "direct", "valence_top_at": "Γ", "conduction_bottom_at": "Γ", "least_direct_gap_eV": 6.71, "band_gap_with_spin_orbit_eV": 6.71}, "ground_state": {"method": "r²SCAN", "program": "dft", "energy_above_hull_meV_per_atom": 0, "band_gap_eV": 5.55, "magnetic_order": "none"}, "notes_on_the_results": {"notes": ["Spin–orbit coupling doesn't change the gap in r²SCAN on this structure, and so is taken not to change HSE06's."], "on_the_method": {"known_error": "In our tests on 19 crystals other than halides to which it gave over 6 eV, HSE06 missed the measured gap, mostly an edge of absorption, by 0.65 eV on average, and was usually too narrow."}}, "run_times": {"this_property": ["HSE06 single point with band energies (60 atoms, 8 k-points, bands at 4 k-points): 25 s on 16 vCPUs (AMD EPYC).", "r²SCAN+SOC single point with band energies (60 atoms, 18 k-points, with a search for the band edges over many further k-points): 42 s on 16 vCPUs (AMD EPYC).", "Together these used 18 vCPU-minutes.", "Of these, the runs added for a study of the band edges with spin–orbit coupling (methods run: r²SCAN+SOC) used 11 vCPU-minutes.", "A calculation may also rest on runs that weren't added for it."]}}